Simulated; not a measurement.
{"formula": "HgCdSe2", "space_group": "Cm", "property": "refractive index and optical absorption", "method": {"name": "r²SCAN+rVV10 by independent particles, moved to HSE06's gap, without excitons, local fields, phonons or spin–orbit coupling", "program": "dft"}, "notes": ["The remaining notes are on the crystal's structure and ground state.", "With spin–orbit coupling a gap in r²SCAN+rVV10 is usually too narrow, so it needn't be nearer the real one than the gap without."], "caution": "Some of these results are doubtful; see the notes after them.", "structure": {"cell": {"a": 14.368, "b": 4.334, "c": 7.486, "beta": 100.07}, "sites": [["Hg", "2a", 0, 0, 0], ["Hg", "2a", 0.2498, 0, 0.747], ["Cd", "2a", 0.5001, 0, 0.4979], ["Cd", "2a", 0.7504, 0, 0.2469], ["Se", "2a", 0.1885, 0, 0.0624], ["Se", "2a", 0.4379, 0, 0.8098], ["Se", "2a", 0.6865, 0, 0.5573], ["Se", "2a", 0.9371, 0, 0.3139]], "relaxed_in": "r²SCAN+rVV10", "starting_structure": "a calculated one from the Alexandria database"}, "values": {"refractive_index_at_589_nm": null, "onset_of_direct_absorption_at_1_per_μm_eV": null}, "ground_state": {"method": "r²SCAN+rVV10", "program": "dft", "energy_above_hull_meV_per_atom": 17, "magnetic_order": "none"}, "notes_on_the_results": {"notes": ["The unshifted direct gap is under 0.15 eV. The dipoles grow as one over that gap, and a shift doesn't shrink them, so the absorption near the edge can be far too high. So none of the figures in these notes is given as a value.", "Optical spectrum by independent particles, in the DFT code with r²SCAN+rVV10, without excitons, local fields, phonons or spin–orbit coupling. Every transition is moved up by 0.50 eV, which makes the least direct gap 0.64 eV, as in HSE06. That is also its band gap.", "The transition across r²SCAN+rVV10's least direct gap, at Γ, is allowed: its Kane energy 2|p|²/m is 9.20 eV, as a mean over polarisations. That is summed over the 3 transitions within about 0.03 eV of the lowest.", "Averaged over polarisations, absorption reaches 1 per μm (10⁴ cm⁻¹) at 0.67 eV, which is 0.03 eV above the band gap of 0.64 eV, and 10 per μm at 2.06 eV. At 589 nm (2.10 eV) it is 10 per μm.", "The polarisations' onsets lie close together: their spread, from where one reaches 1 per μm to where all do, is 0.02 eV.", "Up to 8 eV, the mean ε₂ has peaks of 6.9 at 3.4 eV, 10 at 6.1 eV and 8.3 at 7.5 eV.", "With the ions held, the mean permittivity is 8.67 in the static limit, for a long-wave index of 2.94 and a birefringence of 0.029. At 589 nm the mean refractive index is 2.90 (2.88 at 20° from c, 2.89 at 30° from a and 2.92 along b), with a birefringence of 0.043. That photon's energy lies above the direct gap, so the index there is the real part of a complex one, and can change fast with the wavelength. The mean index rises by 0.0632 from 656 to 486 nm, for an Abbe number of 30.0, which doesn't count, since the crystal absorbs at or near those wavelengths.", "Sunlight (AM1.5G) offers 61.1 mA/cm² above the band gap of 0.64 eV, of which a film 500 nm thick on a mirror, with no reflection at its front, absorbs 60.1. With only the radiative loss of a perfect absorber with that gap, the film's efficiency would be 20.2%.", "The shift exceeds the gap that it corrects, so the strength of the absorption near the edge is uncertain.", "The remaining notes are on the crystal's structure and ground state.", "In r²SCAN+rVV10, a gap as narrow as this crystal's is often half the real one, or less."], "on_the_method": {"known_error": "Our tests don't cover a spectrum that fails its checks."}}, "run_times": {"this_property": ["HSE06 single point with band energies, 2 runs (8 atoms, 72 k-points): 46 s (bands at 1 k-point) and 56 s (bands at 5 k-points) on 16 vCPUs (AMD EPYC).", "r²SCAN+rVV10 single point with independent-particle optics, 2 runs (8 atoms, 128 k-points): 56 s (1 k-point for the optics, 11 empty bands) and 15 min (42 empty bands) on 4 vCPUs (AMD EPYC).", "Together these used 91 vCPU-minutes."]}}